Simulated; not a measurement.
{"formula": "Y3TaRu4", "space_group": "P4/mmm", "property": "relaxed structure and formation energy", "method": {"name": "r²SCAN", "program": "dft", "known_error": "On alloys and other crystals with few anions or none in our tests, it missed measured formation enthalpies by 0.05 eV per atom and volumes by 1.5% on average. Its competing phases and elements may have used any of our builds. Put on one zero, their energies agreed within 0.13 meV per atom in nine of ten, but about one magnetic run in fifty ended in another state."}, "notes": ["A learned potential took the relaxation's first steps, and DFT finished it. No distortion of lower symmetry was looked for, except any that an order of spins or orbitals brings, so the crystal may be unstable against one.", "The values with spin–orbit coupling rest on a further run, with no atom moved. All the others leave it out.", "The hull is built from a list of measured and predicted phases of these elements, in the same method. Most of those were relaxed by a learned potential and then loosely by DFT, which in a few left the potential's cell as it was.", "In our tests the cohesive energies of 22 transition metals missed by 0.4 eV per atom on average, and a compound carries its elements' errors in proportion.", "The states at the Fermi level are averaged over about 0.1 eV.", "A label such as Y1 counts that element's sites, in the structure's order.", "The formation energy is relative to hcp Y (ferromagnetic in r²SCAN, unlike the real metal; the moments lower that metal by about 40 meV per Y atom), bcc Ta and hcp Ru.", "Our list of phases has no other structure of this formula, so none was compared."], "structure": {"cell": {"a": 3.293, "c": 13.611}, "sites": [["Y", "1a", 0, 0, 0], ["Y", "2g", 0, 0, 0.2521], ["Ta", "1b", 0, 0, 0.5], ["Ru", "2h", 0.5, 0.5, 0.1289], ["Ru", "2h", 0.5, 0.5, 0.3929]], "relaxed_in": "r²SCAN", "before_relaxation": {"source": "a calculated one from the Alexandria database", "space_group": "P4/mmm", "cell": {"a": 3.312, "c": 13.682}, "sites": [["Y", "1a", 0, 0, 0], ["Y", "2g", 0, 0, 0.2516], ["Ta", "1b", 0, 0, 0.5], ["Ru", "2h", 0.5, 0.5, 0.1288], ["Ru", "2h", 0.5, 0.5, 0.3928]]}}, "values": {"formation_energy_eV_per_atom": -0.375, "energy_above_hull_meV_per_atom": 18, "cohesive_energy_eV_per_atom": 6.06, "band_gap_eV": 0.0, "states_at_fermi_level_per_eV_per_atom": 0.35, "unenhanced_sommerfeld_coefficient_mJ_per_K2_per_mol_of_atoms": 0.83, "density_g_per_cm3": 9.59, "volume_Å3_per_atom": 18.45, "magnetic_order": "none", "formation_energy_with_spin_orbit_eV_per_atom": -0.376, "band_gap_with_spin_orbit_eV": 0.0, "states_at_fermi_level_with_spin_orbit_per_eV_per_atom": 0.36, "dimensions_of_bonding": 3, "is_polar": false, "nearest_neighbours_Å": {"Ta–Ru": 2.75, "Y–Ru": 2.87}, "neighbours": {"Y1": "8 Ru at 2.92 Å and 6 Y (4 at 3.29 and 2 at 3.43 Å)", "Y2": "8 Ru (4 at 2.87 and 4 at 3.02 Å), 5 Y (4 at 3.29 and 1 at 3.43 Å) and 1 Ta at 3.37 Å", "Ta": "8 Ru at 2.75 Å, 4 Ta at 3.29 Å and 2 Y at 3.37 Å", "Ru1": "8 Y (4 at 2.87 and 4 at 2.92 Å) and 4 Ru at 3.29 Å", "Ru2": "4 Ta at 2.75 Å, 5 Ru (1 at 2.91 and 4 at 3.29 Å) and 4 Y at 3.02 Å"}, "lowest_mixture_of_other_formulas": [{"formula": "Y2TaRu3", "space_group": "Cmmm", "share_of_atoms": 0.75, "formation_energy_eV_per_atom": -0.416, "structure_is_by_analogy": true}, {"formula": "Y3Ru2", "space_group": "I4/mmm", "share_of_atoms": 0.156, "formation_energy_eV_per_atom": -0.331, "structure_is_by_analogy": true}, {"formula": "YRu2", "space_group": "P6_3/mmc", "share_of_atoms": 0.094, "formation_energy_eV_per_atom": -0.314, "structure_is_from": "the Materials Project"}], "energy_above_that_mixture_meV_per_atom": 18}, "notes_on_the_results": {"notes": ["No lower state came from starting with parallel spins."]}, "run_times": {"relaxation_and_ground_state": ["The learned potential PET-MAD, first guess at the structure, which DFT may not use (8 atoms): 10 s on 4 vCPUs (Intel Xeon).", "r²SCAN single point, 5 runs (8 atoms): from 7 s (256 k-points, light settings) to 16 s (676 k-points) on 4 vCPUs (AMD EPYC), summing to 61 s.", "r²SCAN relaxation (8 atoms, 256 k-points, 5 steps): 17 s on 4 vCPUs (AMD EPYC).", "r²SCAN single point with band energies (8 atoms, 288 k-points, bands at 162 k-points): 23 s on 4 vCPUs (AMD EPYC).", "r²SCAN single point with density of states (8 atoms, 243 k-points, 1,944-point k-mesh for the density of states): 16 s on 4 vCPUs (AMD EPYC).", "r²SCAN+SOC single point with density of states (8 atoms, 243 k-points, 1,944-point k-mesh for the density of states): 25 s on 16 vCPUs (AMD EPYC).", "Together these used 15 vCPU-minutes."]}}